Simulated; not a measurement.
{"formula": "Nb6AlSn", "space_group": "Amm2", "property": "Bader charges", "method": {"name": "r²SCAN, with Bader's analysis of the density", "program": "our DFT code", "known_error": "In our tests on over 100 crystals, our DFT code's and VASP's mean charges of an element differed by 0.01 e in the median, and by about 0.3 e at most, in perchlorates, where our DFT code's match a calculation with all the electrons."}, "notes": ["A Bader charge is not an oxidation state: in a salt it's usually smaller, and in an alloy it also counts how the atoms share the space.", "Our own script averages the atoms' charges, and gives any maximum of the density on a bond between two like atoms of a non-metal or metalloid to those atoms.", "Electrons between the atoms, as in an electride, count as an atom's unless the density has a maximum there.", "The values leave out spin–orbit coupling."], "structure": {"cell": {"a": 4.77, "b": 6.268, "c": 9.702}, "sites": [["Nb", "2a", 0, 0, 0], ["Nb", "2b", 0.5, 0, 0.265], ["Nb", "4d", 0, 0.2447, 0.2394], ["Nb", "4e", 0.5, 0.2387, 0.5269], ["Al", "2a", 0, 0, 0.4806], ["Sn", "2b", 0.5, 0, 0.7876]], "relaxed_in": "r²SCAN", "starting_structure": "a calculated one from the Alexandria database"}, "values": {"mean_charges_e": {"Nb": 0.2, "Al": -0.19, "Sn": -0.98}, "mean_basin_volumes_Å3": {"Nb": 17.8, "Al": 16.1, "Sn": 22.4}}, "ground_state": {"method": "r²SCAN", "program": "our DFT code", "energy_above_hull_meV_per_atom": 41, "magnetic_order": "none"}, "notes_on_the_results": {"notes": ["The remaining notes are on the crystal's structure and ground state.", "Another structure of this formula, one from the Materials Project in space group Pm-3, lies 18 meV per atom below the crystal."]}, "run_times": {"this_property": ["Our DFT code, r²SCAN single point with Bader charges (8 atoms, 672 k-points): 68 s on 4 vCPUs (Intel Xeon)."]}}